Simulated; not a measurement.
{"formula": "Tl5AsS4Cl2", "space_group": "Amm2", "property": "refractive index and optical absorption", "method": {"name": "r²SCAN+rVV10 by independent particles, moved to HSE06's gap, without excitons, local fields, phonons or spin–orbit coupling", "program": "dft", "known_error": "In our tests on 54 crystals with direct gaps over 1.2 eV, it missed the refractive index measured below the gap by 3% on average, while Abbe numbers were about a quarter too high, and absorption near the edge was often only half the measured."}, "notes": ["Local fields, which are strong in a molecule or a molecular ion, would lower the index most along its bonds, and can halve the birefringence. If p, d or f levels of Tl form a band edge, spin–orbit coupling mixes them, which can brighten a weak or forbidden transition, though not one that parity forbids, and can shrink the spread between polarisations.", "The onsets share the error of HSE06's gap. In our tests on 150 semiconductors to which it gave 1 to 4 eV, HSE06 missed the measured gap by 0.3 eV on average, and was up to about 1 eV too narrow in ionic ones.", "In our tests on five halides of Tl or Pb, HSE06's gap with the coupling was 0.4 to 1.0 eV narrower than the measured one.", "Coordinates of k are in the reciprocal axes of the conventional cell.", "The remaining notes are on the crystal's structure and ground state.", "Without spin–orbit coupling, the gap in r²SCAN+rVV10 of a halide of Tl or Pb is typically about 10% too narrow."], "caution": "Some of these results are doubtful; see the notes after them.", "structure": {"cell": {"a": 9.625, "b": 9.601, "c": 7.545}, "sites": [["Tl", "2a", 0, 0, 0], ["Tl", "8f", 0.256, 0.184, 0.4121], ["As", "2b", 0.5, 0, 0.8588], ["S", "4c", 0.3125, 0, 0.0223], ["S", "4e", 0.5, 0.1874, 0.6984], ["Cl", "4d", 0, 0.197, 0.6921]], "relaxed_in": "r²SCAN+rVV10", "starting_structure": "a calculated one from the Alexandria database"}, "values": {"refractive_index_at_long_wavelengths": 2.52, "electronic_permittivity": 6.35, "refractive_index_at_589_nm": 2.89, "refractive_index_at_589_nm_by_polarisation": {"along a": 3.26, "along b": 2.79, "along c": 2.59}, "birefringence_at_long_wavelengths": 0.227, "birefringence_at_589_nm": 0.671, "abbe_number": null, "onset_of_direct_absorption_at_1_per_μm_eV": 2.14, "onset_above_band_gap_eV": 0.23, "onset_of_direct_absorption_at_10_per_μm_eV": 2.48, "direct_absorption_at_589_nm_per_μm": 0.18, "efficiency_of_an_ideal_solar_cell_0.5_μm_thick_by_direct_absorption_percent": 17.2}, "ground_state": {"method": "r²SCAN+rVV10", "program": "dft", "energy_above_hull_meV_per_atom": 42, "magnetic_order": "none"}, "notes_on_the_results": {"notes": ["Every transition is moved up by 0.47 eV, which makes the least direct gap 2.07 eV, as in HSE06. The band gap in HSE06 is 1.92 eV, and without phonons nothing is absorbed between the two.", "The transition across r²SCAN+rVV10's least direct gap, at the zone-boundary point k = (0, 1, 0), is forbidden or nearly so: its Kane energy 2|p|²/m is under 0.01 eV. The first transition at that point whose mean Kane energy is 1 eV or more lies 1.48 eV higher.", "Some polarisation reaches 1 per μm at 2.12 eV, and at 2.71 eV all of them do, a spread of 0.60 eV. By axis, it is first reached at 2.12 eV along a, 2.44 eV along b and 2.71 eV along c.", "Up to 9 eV, the mean ε₂, smoothed by 0.1 eV, has peaks of 9.4 at 5.0 eV and 8.3 at 6.3 eV.", "Light of 589 nm lies above the direct gap, so the index there is the real part of a complex one, which we haven't tested and which can change fast with the wavelength. The mean index rises by 0.1174 from 656 to 486 nm, for an Abbe number of 16.2, which doesn't count, since the crystal absorbs at or near those wavelengths.", "Sunlight (AM1.5G) offers 16.6 mA/cm² above the band gap of 1.92 eV, of which a film 500 nm thick on a mirror, with no reflection at its front, absorbs 11.6 by direct transitions. With only the radiative loss of a perfect absorber with that gap, a film's efficiency would be 17.2%.", "Spin–orbit coupling, which is left out, narrows the least direct gap by 0.10 eV, and may move the onsets by as much.", "The remaining notes are on the crystal's structure and ground state.", "The crystal's relaxation moved far from the starting structure."]}, "run_times": {"this_property": ["HSE06 single point with band energies (12 atoms, 63 k-points, bands at 6 k-points): 40 s on 16 vCPUs (Intel Xeon).", "r²SCAN+rVV10 single point with independent-particle optics (12 atoms, 48 k-points, 24-point k-mesh for the optics, 121 bands, k·p interpolation between the k-points): 1.9 min on 4 vCPUs (Intel Xeon).", "r²SCAN+rVV10 single point with independent-particle optics (12 atoms, 48 k-points, 1 k-point for the optics, 23 empty bands): 55 s on 4 vCPUs (Intel Xeon).", "Together these used 22 vCPU-minutes."]}}